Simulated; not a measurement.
{"formula": "Sn3O4", "space_group": "P4_2/mbc", "property": "point defect", "of": {"defect": "N on O's site", "site": ["O", "8h", 0.1002, 0.6245, 0]}, "method": {"name": "r²SCAN supercell at one k-point, searched from several starting structures in PBEsol, relaxed in VASP, given its energies by single points in our DFT code, corrected for its size, and set against HSE06's band edges", "program": "VASP 6.6.1 for the supercells' structures, with our DFT code for their energies, our DFT code for the band edges and the permittivity, and pydefect 0.10.1 for the correction", "known_error": "Twenty-four acceptors' levels were 0.26 eV from measured ones on average, and mostly too deep, and localised holes were up to 0.8 eV too deep; formation energies were 0.5 eV off for Schottky and Frenkel pairs, nearly all in halides, and a like calculation of neutral oxygen vacancies was 0.8 eV off. All those tests but the oxygen vacancies' had VASP's energies for the supercells, and not our DFT code's. The cells weren't relaxed again in our DFT code, which would usually change the energies only slightly."}, "notes": ["N₂ and O₂ are taken as no richer than at 1000 K and 1 bar, and all else is at 0 K.", "Only the nearest neighbours are listed, so longer bonds may be left out.", "The remaining notes are on the crystal's structure and ground state.", "The gap in r²SCAN is typically 20 to 30% too narrow, by our tests."], "caution": "Some of these results are doubtful; see the notes after them.", "structure": {"cell": {"a": 8.679, "c": 6.221}, "sites": [["Sn", "4d", 0, 0.5, 0.25], ["Sn", "8h", 0.1482, 0.1657, 0], ["O", "8g", 0.3314, 0.8314, 0.25], ["O", "8h", 0.1002, 0.6245, 0]], "relaxed_in": "r²SCAN", "starting_structure": "a guess, made by putting other elements into another crystal's structure, and relaxing or resizing it with learned potentials"}, "values": {"host_band_gap_eV": 2.36, "stable_charges": [0, -1], "further_charges_may_be_stable": true, "transition_levels": [{"charges": "0/-1", "above_valence_band_eV": 0.71, "below_conduction_band_eV": 1.64}], "formation_energy_with_fermi_level_at_valence_band_top_eV": {"0": 1.98, "-1": 2.69}, "formation_energy_with_fermi_level_in_mid_gap_eV": 1.51, "growth_for_these_energies": {"favours_the_defect": "most", "chemical_potentials_from_elements_at_0_K_eV": {"N": -1.03, "O": -2.8}, "in_equilibrium_with": ["the phases into which the crystal would decompose, in its place", "N₂ gas at 1000 K and 1 bar", "elemental Sn", "solid SnO₂ from the Materials Project"]}, "unpaired_electrons": {"0": 1, "-1": 0}}, "ground_state": {"method": "r²SCAN", "program": "our DFT code", "energy_above_hull_meV_per_atom": 38, "magnetic_order": "none"}, "notes_on_the_results": {"notes": ["Charges from +1 to −1 were calculated, in a supercell of 56 atoms whose images lie 10.7 Å apart. There, at one mean-value k-point, away from Γ, VASP relaxed eleven defect structures with PBEsol, and then, with r²SCAN, the best at each charge that the defect held. A relaxation stops, often at its first step in the second functional, once it is predicted to gain under 4 meV more in the first or 8 meV in the second, and that gain is counted. One that runs out of steps may have up to 50 meV left. The size correction (after Kumagai and Oba) uses a static permittivity of 11.0 to 14.0 by axis. Of three sites it is on the one that is lowest at a charge of −1, by 0.00 and 0.44 eV in PBEsol. Its other charges were started only there, and on another site its levels may differ.", "Aligned by the mean electrostatic potential, HSE06's valence-band top lies 0.31 eV below r²SCAN's, and its conduction-band bottom 0.21 eV above r²SCAN's, whose gap is 1.84 eV with the supercell's settings. These values leave out spin–orbit coupling, which hardly changes the ground state's gap. Unless it is said below, a deep level stays put while those edges move, so its depth changes by that edge's shift.", "The formation energies and levels are from single points in our DFT code with r²SCAN, at the same k-point, on the structures that VASP relaxed: the perfect cell's and the defect's at charges of +1, 0 and −1, and also as the trapped hole distorts it. The elements' energies are our DFT code's too, as the chemical potentials are. The structures, the spins, the orbitals that decide which states count and the relaxation that follows a capture are VASP's. So are r²SCAN's own gap and band edges above.", "At the level (0/−1) the hole is localised on a single Sn (one with 1 N and 2 O neighbours), though it is at the point of spreading. Its energy is taken from the orbital that it empties, in the distorted cell with that orbital filled, since r²SCAN would spread it out, and moves with the valence-band top from r²SCAN to HSE06. In our tests holes that spread this far over their neighbours came out 0.2 to 0.3 eV too deep in a cell of the usual size. It isn't known whether the defect can turn positive, since no starting structure put a second hole into the first one's distortion.", "At a charge of −1, it has 4 Sn at 2.09 to 2.43 Å, where O had 3 Sn at 2.08 to 2.21 Å. At a charge of 0 the defect has the localised hole. 35% of its orbital is on one Sn, with 14% on one N, 7% on another Sn and 13% in all on two O nearby. The first Sn's 2 bonds to O, of 2.15 Å, shorten by 0.10 Å, and its bond to N, of 2.16 Å, shortens by 0.11 Å. The Sn moves 0.21 Å relative to those neighbours.", "These energies put the crystal 38 meV per atom above its competing phases of other formulas, so it is taken as level with them, which narrows the chemical potentials' range or fixes them.", "The following capture's numbers are only for information, and aren't settled, since the carrier is loosely trapped, and in GaN such a one's emission came out 0.8 eV too low. At a charge of 0 the defect can capture an electron from the conduction-band bottom, which frees 1.64 eV. The atoms then move, by 3.1 amu^½ Å in mass-weighted distance, and give 0.69 eV to phonons, so the emission peaks at 0.96 eV. Of that relaxation, 0.22 eV is the correction for the cell's size, mostly for the ions' polarisation beyond it. The motion and its forces are only those within the cell. By the forces that set off that motion, the phonons' mean energy is 55 meV, and so the Huang–Rhys factor is 13. That makes the band 0.46 eV wide at half its height in the cold, and 0.52 eV at 300 K. The two states' parabolas cross 0.33 eV up, which is the classical barrier to capture without light. Any error in HSE06's gap passes into these energies.", "The remaining notes are on the crystal's structure and ground state.", "The crystal's relaxation began in space group Pbam with 28 atoms in the primitive cell, and ended within 0.03 Å of the higher symmetry of space group P4_2/mbc."]}, "run_times": {"this_property": ["Our DFT code, r²SCAN single point (28 atoms, 24 k-points): 21 s on 4 vCPUs (Intel Xeon).", "Our DFT code, r²SCAN single point (28 atoms, 72 k-points): 9 s on 16 vCPUs (Intel Xeon).", "Our DFT code, HSE06 single point with band energies (28 atoms, 36 k-points, bands at 1 k-point): 83 s on 32 vCPUs (Intel Xeon).", "Our DFT code, r²SCAN single point with band energies (28 atoms, 54 k-points, bands at 4 k-points): 8 s on 16 vCPUs (Intel Xeon).", "Our DFT code, r²SCAN DFPT Γ-point phonons, permittivity and Born charges with their ground state (28 atoms, 45 k-points, further k-points of its own for the field's response): 3.1 min on 16 vCPUs (Intel Xeon).", "pydefect, finite-size charge corrections, 21 runs: 2 to 5 s each on 4 vCPUs, summing to 53 s.", "Our DFT code, r²SCAN single point, 5 runs (56 atoms, 1 k-point): from 37 s (charged cell) to 70 s (spin-polarised) on 4 vCPUs (Intel Xeon), summing to 3.8 min.", "Our DFT code, r²SCAN single point with band energies (28 atoms, 54 k-points, bands at 12 k-points): 40 s on 4 vCPUs (Intel Xeon).", "Its runs, timed or not, include those on the perfect crystal, and any on an element, but not those behind its hull of competing phases."]}}